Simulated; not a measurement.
{"formula": "FeCrO2Cl2", "space_group": "Pmm2", "property": "relaxed structure and formation energy", "method": {"name": "r²SCAN+U+rVV10 (U = 2.5 eV on Fe and 1 eV on Cr)", "program": "dft", "known_error": "On oxides and halides with a U in our tests, it missed measured formation enthalpies by 0.03 eV per atom and volumes by 2% on average. Its competing phases and elements may have used any of our builds. Put on one zero, their energies agreed within 0.13 meV per atom in nine of ten, but about one magnetic run in fifty ended in another state."}, "notes": ["The hull is built from a list of measured and predicted phases of these elements, in the same method. Most of those were relaxed by a learned potential and then loosely by DFT, which in a few left the potential's cell as it was.", "The energies of the metals with a U, and of O₂, F₂ and Cl₂, each have a shift that is fitted to measured formation enthalpies.", "A label such as O1 counts that element's sites, in the structure's order.", "The formation energy is relative to Fe's fitted energy, Cr's fitted energy, O₂'s fitted energy and Cl₂'s fitted energy.", "Our list of phases has no other structure of this formula, so none was compared.", "In our tests on oxides, the gap in r²SCAN with a U missed measured ones by 0.5 eV on average, and was about as often too wide as too narrow.", "r²SCAN+U+rVV10 can choose the wrong magnetic order, or give one to a crystal that really has none."], "values": {"formation_energy_eV_per_atom": -1.672, "energy_above_hull_meV_per_atom": 28, "band_gap_eV": 1.62, "gap_is_direct": false, "least_direct_gap_eV": 1.68, "density_g_per_cm3": 3.62, "volume_Å3_per_atom": 16.12, "magnetic_order": "ferrimagnetic", "kind_of_order_is_decided_in_this_method": true, "net_moment_μB_per_formula_unit": 3.0, "dimensions_of_bonding": 2, "is_polar": true, "nearest_neighbours_Å": {"Cr–O": 1.97, "Fe–O": 1.98, "Cr–Cl": 2.33, "Fe–Cl": 2.37}, "neighbours": {"Fe": "4 O (2 at 1.98 and 2 at 2.07 Å) and 2 Cl at 2.37 Å [FeO₄Cl₂ octahedron, angles 81 to 103°]", "Cr": "4 O (2 at 1.97 and 2 at 2.04 Å) and 2 Cl at 2.33 Å [CrO₄Cl₂ octahedron, angles 82 to 105°]", "O1": "2 Fe at 1.98 Å and 2 Cr at 2.04 Å", "O2": "2 Cr at 1.97 Å and 2 Fe at 2.07 Å", "Cl1": "2 Cr at 2.33 Å (88° apart)", "Cl2": "2 Fe at 2.37 Å (86° apart)"}, "shortest_distances_of_other_pairs_Å": {"Fe–Cr": 3.05, "Fe–Fe": 3.24, "Cr–Cr": 3.24}, "lowest_mixture_of_other_formulas": [{"formula": "FeCl3", "space_group": "R-3", "share_of_atoms": 0.444, "formation_energy_eV_per_atom": -1.054, "structure_is_from": "the Materials Project"}, {"formula": "Cr2O3", "space_group": "R-3c", "share_of_atoms": 0.417, "formation_energy_eV_per_atom": -2.386, "structure_is_from": "the Materials Project"}, {"formula": "Fe2O3", "space_group": "R-3c", "share_of_atoms": 0.139, "formation_energy_eV_per_atom": -1.715, "structure_is_from": "the Materials Project"}], "energy_above_that_mixture_meV_per_atom": 28}, "structure": {"cell": {"a": 3.242, "b": 3.84, "c": 7.769}, "sites": [["Fe", "1a", 0, 0, 0], ["Cr", "1d", 0.5, 0.5, 0.2223], ["O", "1b", 0, 0.5, 0.063], ["O", "1c", 0.5, 0, 0.165], ["Cl", "1b", 0, 0.5, 0.4379], ["Cl", "1c", 0.5, 0, 0.7775]], "relaxed_in": "r²SCAN+U+rVV10 (U = 2.5 eV on Fe and 1 eV on Cr)", "before_relaxation": {"source": "a calculated one from the Open Quantum Materials Database", "space_group": "Pmm2", "cell": {"a": 3.249, "b": 3.915, "c": 7.97}, "sites": [["Fe", "1a", 0, 0, 0], ["Cr", "1d", 0.5, 0.5, 0.2197], ["O", "1b", 0, 0.5, 0.0601], ["O", "1c", 0.5, 0, 0.1629], ["Cl", "1b", 0, 0.5, 0.4329], ["Cl", "1c", 0.5, 0, 0.7832]]}}, "notes_on_the_results": {"notes": ["DFT reaches this structure both by itself and after a learned potential has taken the relaxation's first steps. No distortion of lower symmetry was looked for, except any that an order of spins or orbitals brings, so the crystal may be unstable against one.", "Through its 4 O and 2 Cl, Fe shares edges with 2 Fe and 4 Cr, and corners with 2 Fe (Fe–O–Fe 151°). Through its 4 O and 2 Cl, Cr shares edges with 4 Fe and 2 Cr, and corners with 2 Cr (Cr–O–Cr 154°).", "The strongest bonds, judged by their lengths, form layers, and the shortest contact between those is Cl–Cl at 3.64 Å.", "Occupations of the d shells' natural orbitals, out of 1 for each spin, with U = 1 eV on Cr and 2.5 eV on Fe: Fe, majority 1.00 × 3, 0.99 × 2 and minority 0.29, 0.27, 0.12, 0.08 × 2; Cr, majority 0.98 × 3, 0.33 × 2 and minority 0.24, 0.23, 0.09 × 2, 0.08.", "The band gap runs from the top of the valence bands in the majority spin to the bottom of the conduction bands in the other. Its gap is called direct or indirect in the zone of the magnetic cell, which is twice as large as the crystal's primitive cell and folds its bands."]}, "run_times": {"relaxation_and_ground_state": ["The learned potential PET-OMat, first guess at the structure, which DFT may not use (6 atoms): 9 s on 4 vCPUs (AMD EPYC).", "r²SCAN+U+rVV10 single point, 14 runs: from 6 s (6 atoms, 80 k-points, spin-polarised) to 22 s (24 atoms, 16 k-points, spin-polarised, light settings) on 4 vCPUs, summing to 3.1 min.", "r²SCAN+U+rVV10 single point (12 atoms, 192 k-points, spin-polarised): 22 s on 16 vCPUs (Intel Xeon).", "r²SCAN+U+rVV10 relaxation, 3 runs (6 atoms, spin-polarised): from 17 s (100 k-points, 2 steps) to 30 s (80 k-points, 8 steps) on 4 vCPUs (Intel Xeon), summing to 66 s.", "r²SCAN+U+rVV10 relaxation, 5 runs (spin-polarised): from 12 s (12 atoms, 192 k-points, 2 steps) to 90 s (24 atoms, 96 k-points, 2 steps) on 16 vCPUs, summing to 3.2 min.", "r²SCAN+U+rVV10 single point with band energies, 2 runs (12 atoms, 192 k-points, spin-polarised): 16 s (bands at 55 k-points) and 35 s (bands at 4 k-points) on 16 vCPUs.", "Together these used 88 vCPU-minutes."]}}